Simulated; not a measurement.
{"formula": "Rb2U2VSe6", "space_group": "C2/m", "property": "plasma frequency and Fermi velocity", "method": {"name": "r²SCAN+rVV10", "program": "Our DFT code and BoltzTraP2 26.3.1", "known_error": "In our tests on 28 metals, its plasma frequencies missed the measured ones by 13% in the median and were mostly too high, most of all in the magnets Fe and FeSn, at 1.7 and 2.6 times the measured."}, "notes": ["BoltzTraP2 interpolated the bands from 9861 irreducible k-points. The sums over the Fermi surface are at 300 K, without spin–orbit coupling. The plasma frequency is Drude's, unscreened. All electrons are taken to have one mean free path λ, which isn't calculated. Correlations that make electrons heavier are left out.", "In reality an actinide's 5f bands are much changed by spin–orbit coupling and by correlation, which are left out, so these figures are only a rough guide wherever those bands reach the Fermi level.", "These are the figures of the magnetic order that is given, and can change much with that order.", "The remaining notes are on the crystal's structure and ground state.", "A partly filled 5f shell has several states in r²SCAN, and a calculation can end in one that is up to 0.1 eV per atom above the lowest, with another gap and another ranking of the magnetic orders.", "The ground state's moments on uranium are the spins alone, without the orbital moments that spin–orbit coupling brings. The real moments on uranium, and their order, may be quite different, or they may vanish.", "r²SCAN puts the filled 5f levels of uranium too high and the empty ones too low, which can close a gap, and then makes its magnetic order unreliable.", "r²SCAN+rVV10 can give a metal moments that are too large, or that the real one lacks, and can choose the wrong order."], "caution": "Some of these results are doubtful; see the notes after them.", "structure": {"cell": {"a": 7.016, "b": 12.023, "c": 8.438, "beta": 106.46}, "sites": [["Rb", "4g", 0, 0.1696, 0], ["U", "4h", 0, 0.3334, 0.5], ["V", "2c", 0, 0, 0.5], ["Se", "4i", 0.2525, 0, 0.311], ["Se", "8j", 0.2254, 0.1587, 0.6917]], "relaxed_in": "r²SCAN+rVV10", "starting_structure": "a calculated one from the Alexandria database"}, "values": {"plasma_frequency_eV": 0.58, "rms_fermi_velocity_1e5_m_per_s": 1.5, "resistivity_times_mean_free_path_1e-16_ohm_m2": 234, "lowest_plasma_frequency_eV": 0.04, "highest_plasma_frequency_eV": 0.95, "resistivity_times_mean_free_path_along_best_axis_1e-16_ohm_m2": 91.6, "resistivity_times_mean_free_path_along_worst_axis_1e-16_ohm_m2": null, "spin_polarisation_of_current_percent": 100}, "ground_state": {"method": "r²SCAN+rVV10", "program": "our DFT code", "energy_above_hull_meV_per_atom": 20, "magnetic_order": "ferromagnetic", "kind_of_order_is_decided_in_this_method": false}, "repeats": [{"of": "a sum over the Fermi surface", "report": ["Where the record gives no value, any figure that this repeat has for it isn't a value either.", "Fermi surface at 300 K, on the structure that our DFT code relaxed, by BoltzTraP2 on VASP's bands in r²SCAN+rVV10 without spin–orbit coupling.", "The plasma frequency is 0.99 eV along a, 0.37 along b and 0.04 normal to the ab plane, with a root mean square of 0.61. The root-mean-square velocity is 1.54 × 10⁵ m/s.", "With one mean free path for all electrons, the resistivity times that path is 87.0 × 10⁻¹⁶ Ω m² along a, 456 along b and 28000 normal to the ab plane, with a harmonic mean of 218. In a table or target, no product counts as more than 999. A larger product is only rough, and the k-mesh's noise can make it far too low.", "The mean plasma frequency is 0.61 eV for the majority spin and 0.00 eV for the minority spin, which add in squares. In this sum the two have 0.19 and 0.00 states per eV and atom. With one relaxation time, the current's spin polarisation is 100%, in favour of the majority spin.", "Each run chooses its own uniform k-mesh, which here has 13,520 points, so part of any difference from another run may be the mesh's.", "A plasma frequency under 0.2 eV may be mostly the k-mesh's noise.", "In reality an actinide's 5f bands are much changed by spin–orbit coupling and by correlation, which are left out, so these figures are only a rough guide wherever those bands reach the Fermi level."], "run_times": {"this_calculation": ["BoltzTraP2, band interpolation and Boltzmann transport, 4 runs (11 atoms, 4 bands): from 3 s (72 irreducible k-points) to 8 s (1,268 irreducible k-points) on 4 vCPUs (AMD EPYC), summing to 17 s.", "BoltzTraP2, band interpolation and Boltzmann transport (11 atoms, 4 bands, 3,525 irreducible k-points): 27 s on 32 vCPUs (Intel Xeon)."]}}], "notes_on_the_results": {"notes": ["The plasma frequency is 0.95 eV along a, 0.34 along b and 0.04 normal to the ab plane, with a root mean square of 0.58.", "The resistivity times λ is 91.6 × 10⁻¹⁶ Ω m² along a, 534 along b and 30000 normal to the ab plane, with a harmonic mean of 234. A product of over 999 isn't given as a value, since it is only rough, and the k-mesh's noise can make it far too low.", "The mean plasma frequency is 0.58 eV for the majority spin and 0.00 eV for the minority spin, which add in squares. In these sums the two spins have 0.18 and 0.00 states per eV and atom. With one relaxation time, the current's spin polarisation is 100%, in favour of the majority spin.", "A plasma frequency under 0.2 eV may be mostly the k-mesh's noise.", "In this method it has few carriers, whose number rests on a slight overlap of the bands, so these figures are only rough.", "The remaining notes are on the crystal's structure and ground state.", "The magnetic order is undecided, since the lowest states are too close to rank with confidence.", "The ground state's bands, in r²SCAN+rVV10, touch or overlap only slightly, and that functional can close a real gap."]}, "run_times": {"this_property": ["Our DFT code, r²SCAN+rVV10 single point with band energies, 29 runs (11 atoms, 294 k-points, spin-polarised): from 63 s (bands at 72 k-points) to 4.0 min (bands at 705 k-points) on 16 vCPUs, summing to 64 min.", "BoltzTraP2, band interpolation and Boltzmann transport, 4 runs (11 atoms, 4 bands): from 2 s (72 irreducible k-points) to 6 s (1,268 irreducible k-points) on 4 vCPUs (Intel Xeon), summing to 13 s.", "BoltzTraP2, band interpolation and Boltzmann transport, 2 runs (11 atoms, 4 bands): 27 s (3,525 irreducible k-points) and 4.4 min (9,861 irreducible k-points) on 32 vCPUs.", "Together these used 20 vCPU-hours."]}}